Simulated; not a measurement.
{"formula": "Cu2ZnB2O6", "space_group": "P2_1/c", "property": "band gap and magnetic moments under pressure", "method": {"name": "r²SCAN, from cells of slightly less and more volume with the shape and atoms relaxed, at 0 K", "program": "dft", "known_error": "In our tests of r²SCAN on nine mostly stiff crystals without moments, the gap's dE/d ln V was on average 1.0 eV from the measured one and its dE/dP 7 meV per GPa, though a soft crystal's error per GPa can be many times that, and those tests say nothing of a magnet's slopes."}, "notes": ["The remaining notes are on the crystal's structure and ground state.", "r²SCAN can choose the wrong magnetic order, or give one to a crystal that really has none."], "caution": "Some of these results are doubtful; see the notes after them.", "values": {"gap_slope_with_pressure_meV_per_GPa": null, "gap_slope_with_log_volume_eV": null, "least_direct_gap_slope_with_log_volume_eV": 0.4, "log_moment_slope_with_log_volume": 0.15, "hydrostatic_bulk_modulus_GPa": 39.4}, "structure": {"cell": {"a": 3.284, "b": 14.832, "c": 9.229, "beta": 96}, "sites": [["Cu", "4e", 0.1531, 0.2393, 0.1243], ["Cu", "4e", 0.1958, 0.0437, 0.6367], ["Zn", "4e", 0.2725, 0.6387, 0.6353], ["B", "4e", 0.3141, 0.6521, 0.0958], ["B", "4e", 0.3382, 0.079, 0.166], ["O", "4e", 0.1367, 0.1156, 0.0443], ["O", "4e", 0.1733, 0.573, 0.037], ["O", "4e", 0.1919, 0.1561, 0.7376], ["O", "4e", 0.2684, 0.7336, 0.0305], ["O", "4e", 0.4026, 0.507, 0.704], ["O", "4e", 0.4764, 0.1512, 0.2632]], "relaxed_in": "r²SCAN", "starting_structure": "a calculated one from the Materials Cloud three-dimensional crystals database, as copied in the data set Massive Atomic Diversity"}, "ground_state": {"method": "r²SCAN", "program": "dft", "energy_above_hull_meV_per_atom": 56, "band_gap_eV": 1.57, "magnetic_order": "antiferromagnetic"}, "notes_on_the_results": {"notes": ["With 2% less and more volume (steps of 0.02 in ln V), and the shape and atoms relaxed, in the same magnetic order, the pressure changes by +0.81 and −0.77 GPa, which is a bulk modulus of 39.4 GPa. Each 1% of volume changes a by 0.69%, b by 0.08% and c by 0.34%, and the angles too.", "The r²SCAN gap changes by −20 meV when squeezed and by +6 meV when stretched. Those make no single slope, as the bottom of the conduction bands moves to another k-point when squeezed. The squeezed side alone gives a dE/d ln V of 0.99 eV and the stretched side 0.31, and neither counts as a result.", "The least direct gap changes by −10 meV when squeezed and by +6 meV when stretched, so its dE/d ln V is 0.40 eV and its dE/dP is −10.2 meV per GPa.", "The integral of the spin density's size, which is 0.19 μB per atom, changes by −0.32% when squeezed and by +0.29% when stretched, so d ln m/d ln V is 0.15.", "Its elastic constants give a hydrostatic bulk modulus of 36.4 GPa instead, so the modulus and any slopes are rough.", "A slope of under 1 eV in the volume is within the method's error, so even its sign is unsure.", "The remaining notes are on the crystal's structure and ground state.", "Without a U, the gap in r²SCAN of a compound with moments on an open d shell can be several times too narrow."]}, "run_times": {"this_property": ["r²SCAN relaxation in a fixed cell, 9 runs (44 atoms, 96 k-points, spin-polarised): from 3.9 min (2 steps) to 12 min (6 steps) on 16 vCPUs (Intel Xeon), summing to 65 min.", "r²SCAN single point with band energies, 3 runs (44 atoms, 96 k-points, bands at 58 k-points, spin-polarised): 2.7 to 3.9 min each on 16 vCPUs (Intel Xeon), summing to 10 min.", "Together these used 20 vCPU-hours."]}}